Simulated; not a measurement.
{"formula": "Nb4C3N", "space_group": "P2/c", "property": "optical response and colour of a metal", "method": {"name": "r²SCAN", "program": "dft", "known_error": "In our tests on 21 metals, its reflectance near 633 nm missed the measured one by 4 percentage points in the median, but by 19 to 28 in copper, TiN and AuAl₂, and in an earlier test by 38 in VN."}, "notes": ["The spectrum is that of independent particles, without local fields or spin–orbit coupling. The free electrons' damping isn't calculated, but taken as 0.1 eV. The transitions between bands are smeared by 0.1 eV, and their lifetimes, which would smooth peaks and dips, are left out.", "A reflectance is a flat surface's at normal incidence, and the colour is that of its mirror reflection in daylight. They and ε are means over polarisations. The film is free-standing and has that mean ε, and the sunlight is AM1.5G. The sphere is far smaller than the wavelength, and a value for a range is a mean over photon energy. The dip is the lowest clear local minimum from 390 to 750 nm, and its place is only rough.", "The lowest plasmon is taken as the first energy at which ε₁ rises through zero with an ε₂ under 2, or under 5 if that zero is sharp. The strongest peak of energy loss can lie far higher. Over 8 eV ε₁ often grazes zero, so the plasmon can be many eV wide, and another zero could have counted. Its energy hasn't been tested against measurement."], "structure": {"cell": {"a": 5.475, "b": 6.331, "c": 5.475, "beta": 109.53}, "sites": [["Nb", "4g", 0.234, 0.1312, 0.0001], ["Nb", "4g", 0.2431, 0.382, 0.4909], ["C", "2e", 0, 0.1246, 0.25], ["C", "2e", 0, 0.626, 0.25], ["C", "2f", 0.5, 0.3739, 0.25], ["N", "2f", 0.5, 0.8773, 0.25]], "relaxed_in": "r²SCAN", "starting_structure": "a calculated one from the Alexandria database"}, "values": {"unscreened_plasma_energy_of_free_electrons_eV": 5.16, "least_unscreened_plasma_energy_over_polarisations_eV": 4.64, "polarisation_of_plasmon_and_onset": "in the direction in which the crystal conducts best", "lowest_plasmon_eV": 18.11, "interband_onset_eV": null, "reflectance_percent": {"450 nm": 39, "550 nm": 60, "633 nm": 70, "650 nm": 72}, "permittivity_at_633_nm": {"ε1": -13, "ε2": 14}, "dip_in_reflectance": {"wavelength_nm": 390, "reflectance_percent": 32}, "interband_ε2": {"0.5 eV": 76, "0.75 eV": 60, "1 eV": 59, "1.25 eV": 44, "1.5 eV": 30, "2 eV": 13, "3 eV": 7.6, "5 eV": 12}, "plasmonic_quality_−ε1/ε2_at_633_nm": 0.92, "colour_CIELAB": {"L*": 82, "a*": 2, "b*": 21, "C*": 21}, "sunlight_absorbed_by_an_opaque_piece_percent": 34, "daylight_through_a_10_nm_film_percent": 36, "width_of_hyperbolic_range_eV": 0.0, "absorption_of_a_small_sphere_in_water_um2_per_um3": {"400 to 700 nm": 23, "700 to 1350 nm": 3.1}, "mean_interband_ε2_from_800_to_2500_nm": 53}, "ground_state": {"method": "r²SCAN", "program": "dft", "energy_above_hull_meV_per_atom": 28, "magnetic_order": "none"}, "notes_on_the_results": {"notes": ["The free electrons' plasma energy is 5.16 eV (5.8 nearly perpendicular to the ab plane, 5.0 along b and 4.6 at 8° from a). The plasmon is given for light polarised in the direction in which the crystal conducts best. That polarisation's ε₁ first rises through zero at 2.73 eV, but with an ε₂ of 7.2 that is too damped to count as a plasmon. The lowest zero that is sharp, or has little loss, is the plasmon at 18.11 eV.", "Up to 8 eV, the mean ε₂ of the transitions between bands has a local peak of 15 at 4.3 eV. For light polarised in the direction in which the crystal conducts best, the ε₂ of the transitions between bands is already over 1 at 0.3 eV, the lowest energy that is looked at, so no onset is given. A clear window, in which it stays under 1 just above the plasmon, is looked for only where the plasmon lies under 5 eV.", "At 633 nm, depending on the polarisation, the reflectance runs from 68 to 73%, a contrast of 5 points.", "Between 0.5 and 5 eV, a small sphere of it in water absorbs with its most prominent peak at 2.64 eV, where its cross-section for each volume is 33 μm² per μm³ and ε is −1.2 + 7.3i for the polarisation that absorbs most. The sphere's plasmon needs ε₁ near −3.5 and a small ε₂.", "From 0.72 eV to 1.12 eV, ε₁ is negative for one polarisation and positive for another, and that is the widest of several such stretches. But to count as hyperbolic it has to be larger in size than ε₂ in both, and no such range is 0.05 eV wide. Within that stretch it comes nearest at 0.84 eV, where ε is −43 + 61i along c and 15 + 53i perpendicular to the bc plane."]}, "run_times": {"this_property": ["r²SCAN single point with independent-particle optics (16 atoms, 360 k-points, 180-point k-mesh for the optics, 170 bands, k·p interpolation between the k-points): 49 s on 16 vCPUs (AMD EPYC)."]}}